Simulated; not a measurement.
{"material": "amorphous Si₃₄Ge₈Se₅₈", "nominal_atomic_percent": {"Ge": 8.0, "Se": 58.0, "Si": 34.0}, "how_its_cells_were_made": "A learned potential (a NEP) cooled 6 melts of about 100 atoms (starting temperature 1200 K) at 0.7 K/ps, under 0.3 GPa, and another, PET-MAD, annealed them. VASP, in r²SCAN+rVV10 without spin, then relaxed each glass's atoms and volume at 0 K. The melts were cooled under a load, which was chosen to bring six trial glasses near their measured densities. So fast a quench leaves more disorder than a real glass has, and the composition may really crystallise or unmix.", "cell": "Number 1 of 6. One cell's values scatter about the glass's.", "atoms_in_the_cell": {"Ge": 8, "Se": 58, "Si": 34}, "structure": {"method": "A learned potential's quench, last relaxed in r²SCAN+rVV10 by our DFT code.", "cubic_cell_side_angstrom": 14.115, "positions_angstrom": {"Ge": [[3.54, 5.69, 11.09], [3.22, 8.27, 10.99], [7.18, 3.93, 11.6], [12.68, 10.28, 5.2], [8.89, 5.9, 4.21], [2.2, 2.17, 8.84], [5.49, 13.53, 11.41], [13.59, 13.24, 3.83]], "Se": [[7.77, 5.18, 0.43], [0.64, 8.19, 11.4], [10.81, 4.53, 3.27], [12.83, 7.35, 1.77], [10.52, 13.12, 1.31], [6.79, 4.24, 7.07], [11.06, 7.99, 4.96], [13.81, 5.78, 5.12], [9.86, 14.07, 8.05], [4.16, 11.53, 12.1], [4.77, 11.05, 3.39], [13.71, 4.77, 10.13], [3.48, 4.34, 4.91], [3.24, 4.54, 8.7], [1.85, 11.14, 0.88], [0.68, 4.25, 2.18], [8.06, 10.19, 7.7], [6.62, 8.85, 13.63], [3.11, 0.67, 10.85], [6.11, 12.99, 9.06], [4.3, 10.11, 7.37], [10.15, 3.4, 10.19], [3.9, 1.19, 7.29], [12.99, 11.18, 12.28], [1.53, 3.35, 12.91], [11.21, 6.09, 12.95], [11.79, 2.28, 13.64], [5.28, 2.92, 13.22], [1.59, 12.05, 4.58], [2.46, 6.87, 0.07], [9.19, 7.4, 10.25], [12.69, 2.56, 7.43], [7.07, 4.0, 3.75], [7.63, 13.28, 4.08], [3.34, 0.23, 0.27], [6.02, 5.88, 10.38], [12.96, 10.81, 2.74], [6.26, 9.47, 10.56], [1.59, 11.35, 9.54], [8.24, 9.94, 3.01], [6.78, 12.5, 0.5], [10.46, 11.4, 5.24], [1.48, 8.24, 7.24], [10.74, 5.62, 7.62], [13.99, 0.49, 1.74], [5.66, 7.25, 5.0], [6.38, 2.35, 9.89], [4.57, 0.84, 3.84], [1.85, 8.45, 3.6], [1.03, 1.82, 4.95], [12.39, 9.92, 8.8], [12.68, 0.58, 10.62], [10.67, 1.02, 4.64], [10.33, 9.6, 0.15], [13.13, 13.31, 7.05], [9.66, 11.11, 10.94], [8.66, 1.89, 1.7], [9.09, 0.6, 12.2]], "Si": [[3.34, 8.03, 1.91], [5.4, 7.2, 2.71], [4.37, 3.65, 1.11], [2.72, 9.36, 8.88], [3.28, 2.03, 5.31], [11.91, 4.1, 8.87], [8.42, 9.51, 9.86], [10.99, 13.38, 6.15], [3.46, 1.69, 2.04], [8.8, 6.74, 1.83], [12.33, 6.82, 6.51], [1.21, 2.04, 2.66], [5.62, 4.98, 5.29], [10.79, 7.41, 0.66], [12.0, 0.62, 8.44], [6.05, 10.77, 8.7], [6.84, 11.69, 2.63], [12.14, 6.29, 3.63], [1.12, 10.57, 2.96], [5.41, 10.82, 13.85], [10.97, 1.76, 11.58], [3.88, 10.27, 1.39], [3.25, 1.85, 12.77], [2.3, 4.63, 0.6], [10.03, 0.93, 0.16], [11.11, 9.83, 12.15], [11.22, 7.64, 11.26], [13.98, 10.25, 10.46], [6.06, 5.05, 1.94], [13.18, 6.99, 10.1], [9.39, 0.12, 2.98], [5.48, 4.17, 8.93], [7.18, 8.4, 1.7], [13.51, 8.05, 8.08]]}}, "density": {"method": "The volume that VASP's r²SCAN+rVV10 gave after the learned potential's quench.", "known_error": "It was about 4% under the measured density in 32 chalcogenide glasses and films.", "g_per_cm3": 3.61}, "thermal_conductivity": {"method": "Calculated by the harmonic theory of Allen and Feldman, in r²SCAN+rVV10 without spin, by our plane-wave PAW DFT code. That relaxed the cell's atoms again at its volume, to 0.003 eV/Å, and found its force constants by perturbation theory, at 300 eV and Γ. They were interpolated to 4×4×4 wavevectors, with the long-ranged forces of the Born charges. A mode's diffusivity sums its couplings to the others by the heat flux, and we gave that sum's delta function a Gaussian's standard deviation of 0.51 meV, which is four spacings of the lower half of the modes. The modes have Bose–Einstein statistics, and the structure is frozen at every temperature. Anharmonicity, the long free paths of sound waves, any electrons' heat and a film's interfaces are left out.", "known_error": "It usually reads low, and it failed its check on changes. For about 35 chalcogenide glasses and films at room temperature, it gave a median of about 0.75 of the measured value, and 0.6 to 1.15 for eight in ten. Most bulk selenides read about 0.7, as did Ge₂Sb₂Te₅, the best-measured film, while one laboratory's films and two Te-rich glasses mostly read high. It followed the changes among bulk Ge–Ga–Se glasses, but among like tellurides it did worse than assuming none. Other temperatures are unchecked, and many such glasses soften or crystallise below 600 K.", "at_300_k_w_per_m_k": 0.177, "along_x_y_and_z_at_300_k_w_per_m_k": [0.15, 0.167, 0.213], "by_temperature_w_per_m_k": {"100 K": 0.143, "150 K": 0.158, "200 K": 0.167, "250 K": 0.173, "300 K": 0.177, "400 K": 0.181, "500 K": 0.183, "600 K": 0.184}}, "dielectric_response": {"method": "Perturbation theory in r²SCAN+rVV10 by our DFT code, on one shifted k-point, with the ions' part from the harmonic modes at Γ. One soft mode can dominate that part in a cell.", "known_error": "These weren't checked against measurements, and defect levels in a quenched cell's gap can inflate them. In 99 chalcogenide cells the electronic constant was a median 6% above that of a method in VASP, and the static one 9%.", "electronic_dielectric_constant": 6.04, "static_dielectric_constant": 8.26, "mean_born_charges_e": {"Ge": 1.58, "Se": -1.31, "Si": 1.86}}, "run_times": ["r²SCAN+rVV10 relaxation, perturbation theory with a field and Allen–Feldman sums in our DFT code (100 atoms): 842 s on 16 vCPUs (AMD EPYC)."]}